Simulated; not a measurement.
{"formula": "CaF2", "space_group": "Fm-3m", "property": "sound speeds, the Debye temperature, and rough estimates of the thermal conductivity", "method": {"name": "Christoffel's equation for sound, starting from the crystal as relaxed in vdW-DF-cx", "program": "VASP 6.6.1", "run_in": "vdW-DF-cx", "by_quantity": ["Debye temperature, longitudinal speed of sound, transverse speed of sound: vdW-DF-cx, from the elastic constants"], "in_general": "The elastic constants, from strained cells in the ground state's own method, give the speeds and the Debye temperature. Cahill's model gives the conductivity of a glass, and Slack's formula a rough one for the crystal, with no scattering calculated and the anharmonicity guessed from Poisson's ratio. In our test on 51 measured crystals, with r²SCAN's elastic constants, Slack's was typically off by a factor of 2.6, either way. The ground state's own program gives the stresses. Our own scripts fit the elastic constants to them, and apply the published formulas."}, "structure": {"cell": {"a": 5.444}, "sites": [["Ca", "4a", 0, 0, 0], ["F", "8c", 0.25, 0.25, 0.25]], "relaxed_in": "vdW-DF-cx", "starting_structure": "a measured one from the Crystallography Open Database"}, "values": {"longitudinal_sound_speed_of_a_polycrystal_in_km/s": 6.55, "shear_sound_speed_of_a_polycrystal_in_km/s": 3.58, "Debye_mean_of_the_sound_speeds_in_km/s": 3.96, "highest_sound_speed_in_any_direction_in_km/s": 7.11, "lowest_sound_speed_in_any_direction_in_km/s": 3.16, "acoustic_impedance_of_a_polycrystal_in_MRayl": 21.0, "Debye_temperature_from_the_elastic_constants_in_K": 496, "least_lattice_thermal_conductivity_at_300_K_by_Cahill's_model_in_W/(m_K)": 1.13, "lattice_thermal_conductivity_at_300_K_by_Slack's_formula_in_W/(m_K)": 13.3}, "notes_on_the_results": {"notes": ["Sound, from the elastic constants by VASP's vdW-DF-cx: in a polycrystal 6.55 km/s lengthwise and 3.58 in shear, from a bulk modulus of 82.7 GPa, a shear modulus of 41.3 GPa and a density of 3.21 g/cm³. Its acoustic impedance is 21.0 MRayl.", "The three waves' speeds in km/s are 7.11, 3.16 and 3.16 along a. Over all directions they range from 3.16 to 7.11.", "Debye temperature: 496 K, from a mean speed of 3.96 km/s, which is over the single crystal's directions and weights the slowest waves most.", "Cahill's model gives 1.13 W/(m K) at 300 K for the conductivity that its lattice would have as a glass, which is roughly the least that it could have.", "Slack's formula gives 13 W/(m K) at 300 K, for 3 atoms in the primitive cell and a Grüneisen parameter of 1.69, which is only guessed from Poisson's ratio, 0.29. No scattering of phonons was calculated."]}, "run_times": {"this_calculation": ["The learned potential PET-OMat, finite-difference Hessian to precondition DFT's relaxation, 2 runs (3 atoms): 8 to 10 s each on 4 vCPUs (AMD EPYC).", "VASP, vdW-DF-cx relaxation in a fixed cell for the elastic constants, 2 runs (3 atoms, 432 k-points, 2 steps): 33 to 36 s each on 16 vCPUs (AMD EPYC).", "Together these used 20 vCPU-minutes."]}}